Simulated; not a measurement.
{"material": "amorphous Si₅₃B₄₇ at 2.292 g/cm³", "family": "covalent amorphous films", "design": {"base": "B", "second": "Si", "second_percent": 53, "third": null, "third_percent": 0, "fourth": null, "fourth_percent": 0, "packing": 97}, "nominal_atomic_percent": {"B": 47.0, "Si": 53.0}, "method": "One cell of this glass, which learned potentials quenched from the melt and DFT then relaxed. One cell's values scatter about the glass's. Springs hindered gas molecules from forming while it was hot, and where there is Si they also hinder any O from bonding to C or H. The density is an input. So fast a quench leaves far more dangling bonds than a real film has, and the composition may really crystallise or unmix. VASP then calculated the cells in r²SCAN+rVV10 at one k-point, without spin. A cell counts as relaxed if no force is over 0.15 eV/Å. A learned potential proposes how the ions follow a strain or a field, and directions in which it slides are pinned. That can leave one cell's modulus a fifth too high. The moduli are Voigt's averages, an upper bound. Neighbours are counted within 0.4 Å of the sum of their covalent radii but not across four-membered rings, and their means are over the atoms other than hydrogen. The mean bond length averages each kind of bond's median, and leaves out bonds to hydrogen. The formation energy is from the elements' crystals and molecules, whose runs had their own cutoff and k-meshes, with no correction. The electrons' responses are plain r²SCAN's. The spectrum is of independent electrons on a finer mesh, with the empty bands raised by HSE06's shift. The index is at 633 nm, from ε∞ in a finite field, with that spectrum's dispersion. A defect's absorption can pull a cell's index below √ε∞.", "check_against_measurements": {"summary": "Against measurements on deposited films, at their measured densities, this method's mean error, and its root-mean-square error in a change, were: Young's modulus 15% high and 31% (9 cases, and 4 with no value); index 31% high and 76% (10 cases, and 7 with no value); dielectric constant κ 4% low and 23% (13 cases, and 1 with no value). Over amorphous materials of all sorts, they were 1% high and 2% for 50 bond lengths, and 1% high and 13% for 53 coordination numbers. The index did no better than predicting no change. No formation energy or thermal conductivity was compared.", "properties": {"Young's modulus": {"bar": "missed, with an error in a change of 31%, against a bar of 22% and 143% for predicting no change", "least_change_taken_as_resolved": "37%"}, "dielectric constant κ": {"bar": "missed, with an error in a change of 23%, against a bar of 15% and 40% for predicting no change", "least_change_taken_as_resolved": "27%"}, "mean bond length": {"bar": "missed, with an error in a change of 2.7% among films, against a bar of 2% and 22% for predicting no change", "least_change_taken_as_resolved": "4%"}, "mean coordination number": {"bar": "missed, with an error in a change of 13% (15% among films), against a bar of 10% and 69% for predicting no change", "least_change_taken_as_resolved": "17%"}}, "failed": {"refractive index": "an error in a change of 76%, against a bar of 3.5% and 18% for predicting no change"}}, "atoms_in_the_cell": {"B": 46, "Si": 52}, "density_g_per_cm3": 2.292, "youngs_modulus_gpa": 146.067, "mean_coordination": 4.837, "mean_bond_length_angstrom": 2.05, "formation_energy_ev_per_atom": 0.3, "pressure_gpa": -2.146, "bulk_modulus_gpa": 87.243, "shear_modulus_gpa": 59.817, "failures": [], "structure_from_the_learned_potential": {"cubic_cell_side_angstrom": 11.235, "positions_angstrom": {"B": [[8.094, 1.847, 5.124], [6.81, 1.408, 4.028], [10.853, 1.807, 5.737], [1.204, 2.186, 4.998], [1.166, 4.874, 3.909], [0.861, 3.142, 3.404], [8.293, 1.776, 10.37], [10.127, 0.196, 0.915], [6.275, 11.213, 2.889], [8.666, 10.43, 0.866], [10.347, 3.76, 3.651], [8.33, 0.826, 8.856], [4.25, 0.873, 5.413], [9.782, 1.662, 9.302], [4.538, 5.753, 6.067], [2.233, 3.472, 4.299], [9.557, 2.7, 4.948], [0.682, 2.771, 6.647], [9.242, 10.255, 3.904], [0.883, 5.626, 5.542], [8.552, 0.972, 0.722], [5.479, 0.309, 4.303], [10.878, 2.068, 4.0], [5.074, 2.417, 6.241], [10.244, 3.498, 6.47], [8.989, 8.39, 6.238], [10.76, 5.507, 4.343], [6.623, 2.751, 5.256], [6.579, 10.764, 6.664], [10.933, 11.167, 10.455], [10.068, 9.767, 9.662], [10.488, 5.448, 6.173], [0.584, 4.496, 6.844], [9.848, 11.212, 8.643], [9.973, 1.623, 11.064], [10.18, 9.792, 0.206], [9.518, 4.457, 5.082], [5.156, 10.629, 5.71], [10.841, 9.825, 4.045], [5.217, 2.056, 4.531], [8.456, 10.205, 9.039], [9.791, 9.694, 5.494], [3.922, 7.242, 6.512], [2.992, 7.986, 7.61], [1.933, 3.81, 5.963], [8.638, 9.434, 10.647]], "Si": [[3.52, 4.63, 9.019], [2.359, 0.572, 4.79], [2.308, 0.212, 2.419], [4.865, 8.71, 5.448], [7.298, 1.746, 2.109], [3.838, 4.003, 6.743], [7.262, 3.996, 1.476], [3.92, 0.764, 9.5], [10.974, 3.273, 0.418], [7.786, 9.833, 2.568], [1.226, 7.204, 10.571], [2.558, 6.203, 3.307], [0.989, 9.923, 5.616], [9.014, 6.188, 9.498], [2.871, 8.384, 3.991], [7.476, 4.662, 8.665], [7.364, 11.117, 10.581], [0.66, 2.102, 8.562], [11.099, 5.269, 10.37], [9.588, 4.362, 1.899], [0.033, 8.244, 1.108], [5.614, 8.315, 9.821], [7.041, 9.287, 7.942], [6.898, 3.317, 10.477], [1.11, 9.444, 2.757], [4.555, 2.941, 10.339], [10.402, 0.043, 6.706], [10.07, 6.614, 2.536], [8.224, 11.12, 5.492], [1.586, 0.165, 9.439], [1.198, 4.365, 8.748], [6.662, 5.676, 2.994], [11.227, 8.304, 8.84], [7.126, 7.807, 6.062], [4.622, 5.487, 4.026], [5.143, 10.488, 10.815], [9.867, 6.991, 7.393], [1.552, 2.37, 1.649], [9.019, 3.068, 7.986], [6.461, 5.683, 6.718], [1.713, 9.519, 7.876], [7.712, 7.669, 10.918], [3.48, 7.029, 9.367], [4.62, 0.277, 1.693], [10.505, 0.376, 2.938], [4.072, 3.32, 3.499], [1.799, 7.432, 5.909], [4.937, 0.643, 7.347], [3.874, 2.569, 1.301], [7.196, 1.564, 7.084], [7.497, 4.592, 4.947], [7.859, 7.49, 2.11]]}}, "structure_relaxed_by_dft": {"cubic_cell_side_angstrom": 11.235, "positions_angstrom": {"B": [[8.131, 1.812, 5.25], [6.85, 1.404, 4.089], [10.962, 1.864, 5.796], [1.156, 2.037, 4.823], [1.366, 4.86, 4.087], [0.838, 3.143, 3.427], [8.156, 1.726, 10.436], [10.098, 0.199, 0.888], [6.31, 11.234, 2.915], [8.661, 10.397, 0.894], [10.288, 3.723, 3.688], [8.155, 0.758, 8.92], [4.207, 0.869, 5.395], [9.558, 1.629, 9.371], [4.608, 5.883, 6.001], [2.225, 3.357, 4.353], [9.587, 2.682, 5.05], [1.0, 2.872, 6.382], [9.263, 10.207, 3.901], [0.876, 5.738, 5.542], [8.502, 0.947, 0.771], [5.438, 0.319, 4.306], [10.837, 2.049, 3.989], [5.023, 2.447, 6.265], [10.365, 3.543, 6.485], [9.018, 8.389, 6.24], [10.801, 5.477, 4.339], [6.625, 2.745, 5.314], [6.55, 10.709, 6.666], [10.786, 0.103, 10.319], [10.032, 9.763, 9.65], [10.529, 5.429, 6.204], [0.68, 4.55, 6.838], [9.747, 11.219, 8.663], [9.893, 1.634, 11.065], [10.151, 9.78, 0.204], [9.53, 4.46, 5.103], [5.114, 10.609, 5.695], [10.845, 9.781, 4.007], [5.218, 2.059, 4.552], [8.382, 10.158, 9.066], [9.826, 9.693, 5.508], [3.865, 7.223, 6.594], [3.014, 8.12, 7.611], [2.01, 4.278, 5.811], [8.619, 9.381, 10.663]], "Si": [[3.497, 4.652, 8.993], [2.342, 0.481, 4.712], [2.224, 0.2, 2.351], [4.856, 8.671, 5.427], [7.294, 1.75, 2.163], [3.855, 4.139, 6.7], [7.247, 4.0, 1.482], [3.914, 0.767, 9.515], [10.939, 3.249, 0.405], [7.782, 9.782, 2.593], [1.192, 7.185, 10.557], [2.542, 6.056, 2.824], [0.948, 9.915, 5.638], [8.966, 6.136, 9.469], [2.968, 8.134, 3.876], [7.468, 4.567, 8.608], [7.309, 11.056, 10.65], [1.362, 2.171, 8.208], [11.055, 5.236, 10.378], [9.566, 4.311, 1.915], [0.039, 8.233, 1.105], [5.576, 8.29, 9.91], [6.935, 9.252, 8.021], [6.843, 3.326, 10.487], [1.184, 9.354, 2.788], [4.509, 2.962, 10.348], [10.444, 0.097, 6.776], [10.112, 6.573, 2.541], [8.242, 11.065, 5.543], [1.518, 0.216, 9.397], [1.178, 4.398, 8.763], [6.64, 5.644, 3.026], [11.219, 8.297, 8.842], [7.11, 7.861, 6.138], [4.539, 5.583, 3.947], [5.09, 10.466, 10.895], [9.878, 6.979, 7.416], [1.515, 2.417, 1.642], [9.288, 3.171, 8.104], [6.502, 5.713, 6.702], [1.66, 9.561, 7.907], [7.703, 7.594, 10.958], [3.454, 7.081, 9.375], [4.609, 0.356, 1.742], [10.561, 0.38, 2.877], [4.092, 3.348, 3.538], [1.794, 7.555, 5.843], [4.904, 0.598, 7.315], [3.828, 2.613, 1.319], [7.177, 1.502, 7.157], [7.514, 4.586, 4.975], [7.894, 7.421, 2.159]]}}, "run_times": ["melt and quenches on learned NEPs in LAMMPS, and an anneal on PET-MAD-S 1.6, 6 runs (98 to 102 atoms): 4,352 to 4,834 s each on 4 vCPUs (AMD EPYC).", "r²SCAN+rVV10 relaxation in VASP, 6 runs (98 to 102 atoms): 378 to 835 s each on 16 vCPUs (AMD EPYC).", "r²SCAN response to a field in VASP, with no result, 2 runs: 32 to 2,284 s each on 16 vCPUs (AMD EPYC, Intel Xeon).", "r²SCAN+rVV10 elastic constants in VASP, 6 runs (98 to 102 atoms): 551 to 1,012 s each on 16 vCPUs (AMD EPYC, Intel Xeon).", "HSE06 levels in VASP, 4 runs (98 to 102 atoms): 63 to 81 s each on 16 vCPUs (AMD EPYC, Intel Xeon).", "r²SCAN optical spectrum in VASP, 4 runs (98 to 102 atoms): 220 to 437 s each on 16 vCPUs (AMD EPYC, Intel Xeon).", "r²SCAN response to a field in VASP, 2 runs (98 to 102 atoms): 1,134 to 2,135 s each on 16 vCPUs (AMD EPYC, Intel Xeon).", "r²SCAN+rVV10 force constants in VASP, 2 runs (98 to 102 atoms): 586 to 591 s each on 16 vCPUs (AMD EPYC, Intel Xeon)."]}